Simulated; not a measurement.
{"formula": "BaVAs2O8", "space_group": "P2_1/c", "property": "refractive index and optical absorption", "method": {"name": "r²SCAN+U by independent particles, moved to HSE06's gap, without excitons, local fields, phonons or spin–orbit coupling", "program": "dft", "known_error": "We have no test on magnets, and in our tests on 54 other crystals with direct gaps over 1.2 eV, it missed the refractive index measured below the gap by 3% on average."}, "notes": ["In a magnet one shift for all transitions is crude, and those within an ion's own shell, which colour many such crystals, are missing.", "The onsets share the error of HSE06's gap. In our tests on seven magnetic oxides of Ti or V, HSE06's gap was 0.9 to 2.2 eV wider than the measured one.", "Coordinates of k are in the reciprocal axes of the conventional cell.", "The remaining notes are on the crystal's structure and ground state.", "A real form can lie above another if it is made at high pressure or temperature. DFT can also misrank two forms, as r²SCAN puts rutile above anatase, and hcp Co above bcc.", "r²SCAN+U can choose the wrong magnetic order, or give one to a crystal that really has none.", "A U can give moments to a compound with one d electron that really has none, as it does the metal SrVO₃, and VO₂, whose ions really pair."], "caution": "Some of these results are doubtful; see the notes after them.", "structure": {"cell": {"a": 7.58, "b": 14.676, "c": 6.781, "beta": 115.24}, "sites": [["Ba", "4e", 0.1794, 0.1222, 0.2132], ["V", "4e", 0.4807, 0.6498, 0.7006], ["As", "4e", 0.1678, 0.6814, 0.8984], ["As", "4e", 0.279, 0.5368, 0.2777], ["O", "4e", 0.0436, 0.1962, 0.8105], ["O", "4e", 0.1138, 0.6093, 0.076], ["O", "4e", 0.1511, 0.5124, 0.4169], ["O", "4e", 0.242, 0.7176, 0.5232], ["O", "4e", 0.3562, 0.6213, 0.8892], ["O", "4e", 0.3445, 0.0442, 0.6467], ["O", "4e", 0.3666, 0.2295, 0.6816], ["O", "4e", 0.4808, 0.5987, 0.43]], "relaxed_in": "r²SCAN+U (U = 1 eV on V)", "starting_structure": "a measured one from the Crystallography Open Database"}, "values": {"refractive_index_at_long_wavelengths": 1.8, "electronic_permittivity": 3.24, "refractive_index_at_589_nm": 1.82, "refractive_index_at_589_nm_by_polarisation": {"at 12° from c": 1.79, "along b": 1.84, "at 37° from a": 1.85}, "birefringence_at_long_wavelengths": 0.06, "birefringence_at_589_nm": 0.063, "abbe_number": 45, "onset_of_direct_absorption_at_1_per_μm_eV": 4.18, "onset_above_band_gap_eV": 0.03, "onset_of_direct_absorption_at_10_per_μm_eV": 6.21, "direct_absorption_at_589_nm_per_μm": 0, "efficiency_of_an_ideal_solar_cell_0.5_μm_thick_by_direct_absorption_percent": 0.0}, "ground_state": {"method": "r²SCAN+U", "program": "dft", "energy_above_hull_meV_per_atom": 9, "magnetic_order": "antiferromagnetic", "kind_of_order_is_decided_in_this_method": false}, "notes_on_the_results": {"notes": ["Every transition is moved up by 1.65 eV, which makes the least direct gap 4.17 eV, as in HSE06. That is also its band gap, to within 0.02 eV.", "The transition across r²SCAN+U's least direct gap, at the zone-boundary point k = (0, 0, 0.5), is forbidden or nearly so: its Kane energy 2|p|²/m is under 0.01 eV. No transition at that point up to 3.0 eV higher has a mean Kane energy of 1 eV.", "Some polarisation reaches 1 per μm at 4.17 eV, but from 4.27 to 4.61 eV none does, and only at 4.62 eV do they all. The first polarisation lies at 30° from a and the last along b, 90° apart. In between, the strongest absorption falls back to 0.00 per μm, at 4.42 eV.", "Up to 11 eV, the mean ε₂, smoothed, has a peak of 3.6 at 9.0 eV.", "A weaker band lies below the main absorption, and the onset at 1 per μm may be either's.", "The remaining notes are on the crystal's structure and ground state.", "The crystal lies 9 meV per atom above another structure of this formula, one from Alexandria in space group C2/m.", "The magnetic order is undecided, since the lowest states are too close to rank with confidence.", "The gap depends on the order: in r²SCAN+U and on the same k-points, another state, with a net moment of 0.5 μB per formula unit, has a gap that is 0.13 eV narrower."]}, "run_times": {"this_property": ["HSE06 single point with band energies (48 atoms, 12 k-points, bands at 7 k-points, spin-polarised): 2.8 min on 32 vCPUs (AMD EPYC).", "r²SCAN+U single point with independent-particle optics, 2 runs (48 atoms, 60 k-points, spin-polarised): 4.5 min (1 k-point for the optics, 115 empty bands) and 96 min (185 empty bands) on 16 vCPUs (AMD EPYC).", "Together these used 28 vCPU-hours."]}}